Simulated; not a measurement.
{"formula": "Sb6O5F8", "space_group": "P1", "property": "band gap", "method": {"name": "HSE06, without phonons or spin–orbit coupling, but for the values that name the coupling", "program": "dft", "known_error": "In our tests on crystals other than halides to which it gave 4 to 6 eV, HSE06 missed 14 measured band gaps by 0.4 eV on average, nearly always too narrow, and 28 edges of absorption by as much, either way."}, "notes": ["The change that spin–orbit coupling makes to the gap is from HSE06 made self-consistent with it.", "Coordinates of k are in the reciprocal axes of the conventional cell."], "caution": "The crystal's structure or ground state is in some doubt; see the notes after the results.", "values": {"band_gap_eV": 4.33, "gap_type": "indirect", "valence_top_at": "Γ", "conduction_bottom_at": "zone-boundary point k = (0, 0.5, 0)", "least_direct_gap_eV": 4.39, "least_direct_gap_at": "Γ", "band_gap_with_spin_orbit_eV": 4.29, "least_direct_gap_with_spin_orbit_eV": 4.37}, "structure": {"cell": {"a": 4.159, "b": 5.947, "c": 13.474, "alpha": 95.64, "beta": 103.94, "gamma": 92.73}, "sites": [["Sb", "1a", 0, 0, 0], ["Sb", "1a", 0.0577, 0.3535, 0.4763], ["Sb", "1a", 0.3362, 0.9469, 0.2966], ["Sb", "1a", 0.279, 0.4853, 0.7994], ["Sb", "1a", 0.6414, 0.3181, 0.1546], ["Sb", "1a", 0.6742, -0.0583, 0.6009], ["O", "1a", 0.1163, 0.2091, 0.1385], ["O", "1a", 0.3566, 0.1611, 0.4184], ["O", "1a", 0.5383, 0.0446, 0.0533], ["O", "1a", 0.7124, 0.1352, 0.2745], ["O", "1a", 1.022, 0.142, 0.5746], ["F", "1a", 0.0349, 0.7244, 0.0662], ["F", "1a", 0.4813, 0.4665, 0.5776], ["F", "1a", 0.3682, 0.7958, 0.8611], ["F", "1a", 0.3876, 0.3891, 0.9359], ["F", "1a", 0.6846, 0.7888, 0.39], ["F", "1a", 0.827, 0.5439, 0.8321], ["F", "1a", 0.7499, 0.0992, 0.7391], ["F", "1a", 1.0387, 0.747, 0.6538]], "relaxed_in": "r²SCAN+rVV10", "starting_structure": "a calculated one from the Materials Project"}, "ground_state": {"method": "r²SCAN+rVV10", "program": "dft", "energy_above_hull_meV_per_atom": 56, "band_gap_eV": 3.55, "band_gap_with_spin_orbit_eV": 3.52, "magnetic_order": "none"}, "notes_on_the_results": {"notes": ["The remaining notes are on the crystal's structure and ground state.", "The crystal's relaxation moved far from the starting structure.", "Started from a learned potential's guess instead, DFT relaxes the crystal into another form, with space group P1 and 17.78 Å³ per atom, which is 6 meV per atom lower.", "Another structure of this formula, one from the Materials Project in space group P2_1/c, lies 21 meV per atom below the crystal."]}, "run_times": {"this_property": ["HSE06 single point with band energies, 2 runs (19 atoms): 43 s (12 k-points, bands at 2 k-points) and 48 s (18 k-points, bands at 8 k-points) on 16 vCPUs (Intel Xeon).", "HSE06+SOC single point with band energies (19 atoms, 12 k-points, bands at 2 k-points): 2.1 min on 32 vCPUs (Intel Xeon).", "Together these used 90 vCPU-minutes."]}}